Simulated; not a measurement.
{"material": "amorphous Si₂₂Ge₂₀Te₅₈", "family": "selector and phase-change alloys", "design": {"base": "Te", "second": "Si", "second_percent": 22, "third": "Ge", "third_percent": 20, "fourth": null, "fourth_percent": 0}, "nominal_atomic_percent": {"Ge": 20.0, "Si": 22.0, "Te": 58.0}, "method": "One cell of this glass, which learned potentials quenched from the melt and DFT then relaxed. One cell's values scatter about the glass's. The melts were cooled under a load, which was chosen to bring six trial glasses near their measured densities. So fast a quench leaves more disorder than a real glass has, and the composition may really crystallise or unmix. VASP then calculated the cells in r²SCAN+rVV10 at one k-point, without spin. A learned potential proposes how the ions follow a strain or a field, and directions in which it slides are pinned. That can leave one cell's modulus a fifth too high. The moduli are Voigt's averages, an upper bound. Neighbours are counted within 0.4 Å of the sum of their covalent radii but not across four-membered rings, and their means are over the atoms. The mean bond length averages each kind of bond's median. The formation energy is from the elements' crystals and molecules, with no correction. The electrons' responses are plain r²SCAN's. The spectrum is of independent electrons on a finer mesh, with the empty bands raised by HSE06's shift. Tauc's line is fitted where α is 100,000 to 400,000 per cm. The index is at 1550 nm, from that spectrum alone. The index leaves out the defects' absorption, below the Tauc gap or under 0.25 eV in r²SCAN. A nearly gapless cell's index can be a fifth from the others'.", "check_against_measurements": {"summary": "Against measurements on chalcogenide films and glasses, this method's mean error, and its root-mean-square error in a change, were: density 3% low and 4% (32 cases, and 1 with no value); Young's modulus 14% low and 20% (32 cases); index 7% high and 11% (18 cases); dielectric constant κ 4% high and 24% (8 cases, and 2 with no value); Tauc gap 22% low and 29% (27 cases). Over amorphous materials of all sorts, they were 1% high and 2% for 50 bond lengths, and 1% high and 13% for 53 coordination numbers. Between like materials the Tauc gap did no better than predicting no change. There were too few cases to judge dielectric constant κ. No formation energy or thermal conductivity was compared.", "properties": {"density": {"bar": "met", "least_change_taken_as_resolved": "10%"}, "Young's modulus": {"bar": "missed, with an error in a change of 20%, against a bar of 13% and 44% for predicting no change", "least_change_taken_as_resolved": "22%"}, "refractive index": {"bar": "missed, with an error in a change of 11%, against a bar of 3.5% and 22% for predicting no change", "least_change_taken_as_resolved": "13%"}, "mean bond length": {"bar": "missed, with an error in a change of 2.7% among films, against a bar of 2% and 22% for predicting no change", "least_change_taken_as_resolved": "4%"}, "mean coordination number": {"bar": "missed, with an error in a change of 13% (15% among films), against a bar of 10% and 69% for predicting no change", "least_change_taken_as_resolved": "17%"}}, "failed": {"Tauc gap, between like materials": "an error in a change of 29%, against a bar of 9% and 24% for predicting no change"}}, "atoms_in_the_cell": {"Ge": 20, "Si": 22, "Te": 58}, "density_g_per_cm3": 4.673, "youngs_modulus_gpa": 20.521, "mean_coordination": 2.84, "mean_bond_length_angstrom": 2.582, "formation_energy_ev_per_atom": 0.035, "static_dielectric_constant": 13.493, "refractive_index": 3.484, "tauc_gap_ev": 0.807, "bulk_modulus_gpa": 15.505, "shear_modulus_gpa": 8.02, "electronic_dielectric_constant": 10.148, "hse06_gap_between_levels_at_gamma_ev": 0.726, "failures": [], "structure_from_the_learned_potential": {"cubic_cell_side_angstrom": 14.989, "positions_angstrom": {"Ge": [[10.281, 0.534, 14.661], [12.75, 1.481, 12.055], [6.834, 2.117, 6.438], [10.687, 13.381, 10.659], [0.007, 2.324, 12.338], [4.891, 9.469, 4.774], [10.145, 4.019, 5.451], [5.701, 5.101, 7.475], [14.887, 14.546, 6.597], [6.548, 4.168, 13.315], [6.927, 14.485, 6.503], [7.601, 6.18, 10.192], [8.468, 9.337, 7.448], [8.467, 14.324, 10.002], [13.899, 12.392, 3.295], [13.124, 8.262, 0.808], [13.164, 14.238, 13.111], [1.027, 7.994, 7.315], [2.161, 5.138, 1.858], [14.354, 2.719, 4.519]], "Si": [[1.983, 13.335, 6.607], [13.209, 8.276, 9.701], [4.329, 7.135, 14.353], [3.182, 1.788, 6.393], [4.694, 10.777, 13.211], [0.02, 6.036, 2.532], [10.711, 5.701, 2.112], [0.431, 13.902, 10.157], [10.37, 10.924, 10.394], [5.87, 13.582, 12.308], [12.83, 4.709, 10.445], [10.362, 6.199, 4.372], [2.507, 5.449, 5.249], [12.498, 8.021, 11.934], [5.239, 7.496, 12.226], [8.031, 11.847, 4.375], [9.051, 8.789, 2.744], [10.979, 9.744, 3.674], [6.662, 0.742, 12.969], [3.503, 3.417, 4.77], [1.981, 11.291, 5.493], [13.998, 14.864, 0.335]], "Te": [[0.461, 8.423, 2.148], [0.522, 1.879, 14.881], [0.173, 4.758, 11.442], [12.817, 6.136, 8.355], [14.575, 12.379, 12.005], [11.869, 10.069, 8.533], [7.993, 10.407, 9.865], [8.532, 3.876, 7.574], [2.271, 5.642, 14.306], [4.705, 2.167, 13.541], [12.212, 7.875, 4.88], [8.07, 7.247, 4.462], [3.853, 9.476, 0.239], [2.759, 2.654, 2.525], [4.213, 9.481, 11.085], [8.172, 1.696, 11.182], [7.777, 0.532, 0.282], [5.925, 4.107, 4.795], [14.945, 5.45, 5.012], [7.088, 11.657, 13.405], [12.186, 2.365, 9.689], [5.088, 5.238, 11.123], [9.398, 14.595, 7.584], [11.916, 0.287, 1.745], [10.377, 11.558, 5.292], [13.151, 14.597, 4.637], [2.446, 12.809, 9.05], [3.626, 6.769, 3.392], [0.58, 13.145, 1.39], [7.509, 14.204, 3.878], [5.968, 13.515, 9.795], [3.497, 13.012, 12.997], [10.938, 9.855, 12.628], [12.209, 10.886, 1.767], [9.028, 3.963, 1.481], [2.765, 5.821, 7.688], [6.033, 5.76, 0.535], [9.79, 7.572, 0.661], [3.401, 11.332, 3.456], [7.486, 10.651, 2.21], [11.168, 2.746, 13.653], [13.44, 13.943, 8.607], [10.768, 13.235, 13.425], [3.203, 9.677, 7.01], [14.456, 8.322, 13.459], [1.673, 0.988, 10.843], [9.372, 2.281, 3.665], [11.159, 5.85, 12.017], [0.68, 8.765, 9.857], [13.047, 4.886, 1.362], [4.791, 2.177, 8.285], [14.535, 10.733, 5.279], [7.699, 7.815, 12.396], [3.595, 14.625, 5.176], [0.685, 2.107, 6.984], [6.362, 7.7, 8.235], [12.281, 2.824, 6.319], [6.557, 11.121, 6.313]]}}, "structure_relaxed_by_dft": {"cubic_cell_side_angstrom": 14.986, "positions_angstrom": {"Ge": [[10.182, 0.551, 14.759], [12.631, 1.37, 11.999], [6.817, 2.115, 6.555], [10.662, 13.436, 10.746], [14.883, 2.251, 12.32], [4.812, 9.353, 4.788], [10.18, 4.048, 5.375], [5.885, 5.15, 7.405], [14.834, 14.566, 6.714], [6.505, 4.14, 13.208], [7.011, 14.5, 6.562], [7.441, 6.067, 10.084], [8.592, 9.275, 7.274], [8.428, 14.328, 9.993], [13.912, 12.454, 3.378], [13.156, 8.286, 0.89], [13.092, 14.193, 13.186], [1.06, 7.927, 7.405], [2.189, 5.09, 1.83], [14.454, 2.691, 4.505]], "Si": [[1.919, 13.312, 6.728], [13.247, 8.233, 9.728], [4.384, 7.107, 14.348], [3.189, 1.806, 6.491], [4.725, 10.756, 13.228], [0.08, 6.054, 2.507], [10.751, 5.727, 2.026], [0.351, 13.864, 10.234], [10.457, 10.988, 10.361], [5.887, 13.579, 12.239], [12.796, 4.685, 10.448], [10.367, 6.228, 4.284], [2.547, 5.429, 5.262], [12.445, 7.992, 11.947], [5.236, 7.477, 12.204], [8.041, 11.872, 4.308], [9.105, 8.834, 2.63], [10.99, 9.766, 3.675], [6.621, 0.755, 12.885], [3.499, 3.375, 4.814], [2.004, 11.329, 5.521], [13.937, 14.891, 0.389]], "Te": [[0.525, 8.453, 2.171], [0.509, 1.858, 14.85], [0.097, 4.719, 11.543], [12.878, 6.104, 8.345], [14.536, 12.337, 12.092], [12.006, 10.085, 8.543], [8.148, 10.628, 9.545], [8.613, 3.968, 7.546], [2.313, 5.612, 14.279], [4.635, 2.143, 13.477], [12.167, 7.902, 4.945], [8.057, 7.241, 4.279], [4.005, 9.437, 0.295], [2.685, 2.581, 2.591], [4.157, 9.479, 11.124], [8.112, 1.757, 11.105], [7.627, 0.691, 0.25], [5.943, 4.034, 4.786], [14.985, 5.453, 4.997], [7.134, 11.59, 13.243], [12.163, 2.374, 9.628], [4.92, 5.222, 11.118], [9.466, 14.652, 7.604], [11.864, 0.325, 1.831], [10.37, 11.59, 5.295], [13.1, 14.63, 4.735], [2.253, 12.582, 9.125], [3.673, 6.703, 3.36], [0.598, 13.29, 1.508], [7.495, 14.254, 3.907], [5.852, 13.609, 9.739], [3.568, 13.009, 13.107], [10.919, 9.859, 12.591], [12.287, 10.95, 1.826], [9.061, 3.965, 1.413], [2.826, 5.82, 7.704], [6.071, 5.68, 0.487], [9.81, 7.584, 0.547], [3.453, 11.347, 3.499], [7.643, 10.78, 2.062], [11.142, 2.689, 13.658], [13.322, 13.992, 8.724], [10.655, 13.251, 13.519], [3.193, 9.689, 7.048], [14.394, 8.25, 13.518], [1.64, 0.947, 10.846], [9.284, 2.312, 3.636], [11.066, 5.843, 11.928], [0.733, 8.594, 9.988], [13.098, 4.953, 1.291], [4.774, 2.318, 8.378], [14.564, 10.752, 5.293], [7.723, 7.668, 12.231], [3.637, 14.579, 5.408], [0.678, 2.133, 7.034], [6.369, 7.768, 8.125], [12.294, 2.842, 6.252], [6.593, 10.989, 6.206]]}}, "run_times": ["melt and quench on a learned NEP in LAMMPS, and an anneal on PET-MAD-S 1.6, 6 runs (100 atoms): 959 to 1,155 s each on 4 vCPUs (AMD EPYC).", "r²SCAN+rVV10 relaxation in VASP, 6 runs (100 atoms): 499 to 1,555 s each on 16 vCPUs (AMD EPYC, Intel Xeon).", "r²SCAN response to a field in VASP, 4 runs (100 atoms): 1,399 to 2,184 s each on 16 vCPUs (Intel Xeon).", "r²SCAN+rVV10 force constants in VASP, 4 runs (100 atoms): 465 to 841 s each on 16 vCPUs (AMD EPYC, Intel Xeon).", "r²SCAN+rVV10 elastic constants in VASP, 6 runs (100 atoms): 906 to 1,531 s each on 16 vCPUs (AMD EPYC, Intel Xeon).", "HSE06 levels in VASP, 4 runs (100 atoms): 129 to 204 s each on 16 vCPUs (AMD EPYC, Intel Xeon).", "r²SCAN optical spectrum in VASP, 4 runs (100 atoms): 478 to 591 s each on 16 vCPUs (AMD EPYC, Intel Xeon)."]}